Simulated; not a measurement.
{"formula": "CaScSn6", "space_group": "P4/mmm", "property": "Mössbauer parameters", "of": {"nucleus": "119Sn"}, "method": {"name": "r²SCAN", "program": "dft", "known_error": "In our tests its isomer shifts missed 27 measured ones by 0.12 mm/s on average, and its splittings were typically a quarter off, and too large for tin(II)."}, "notes": ["The parameters are for atoms at rest. Velocities are for the γ ray of 23.87 keV. The splitting has the sign of eQVzz, for the excited level's tabulated quadrupole moment Q of −132 mb (Stone, IAEA, INDC(NDS)-0833, 2021). A site's number counts its element's sites in the structure's order.", "The isomer shift is against CaSnO₃ or SnO₂, from the density at the nucleus by a straight line that is fitted to the measured shifts of 27 sites. How well it ranks similar crystals hasn't been tested.", "Spin–orbit coupling is left out, which can move the gradients at and beside Sn. In our tests it moved some heavy elements' by next to nothing, and Bi's in Bi₂Se₃ by over half.", "The remaining notes are on the crystal's structure and ground state.", "r²SCAN puts grey tin, the reference for Sn, about 0.1 eV per atom too far below white tin, the metal (against the real difference in Mehl et al., arXiv:2010.07168). So a metal's formation energy can be about 0.1 eV too high for each Sn atom, as our fit to measured intermetallics also finds, with a wide scatter. That changes its energy above the hull only where elemental Sn is a competing phase."], "structure": {"cell": {"a": 4.694, "c": 9.214}, "sites": [["Ca", "1a", 0, 0, 0], ["Sc", "1b", 0, 0, 0.5], ["Sn", "1c", 0.5, 0.5, 0], ["Sn", "1d", 0.5, 0.5, 0.5], ["Sn", "4i", 0, 0.5, 0.2587]], "relaxed_in": "r²SCAN", "starting_structure": "a calculated one from the Alexandria database"}, "values": {"sites": {"Sn1": {"isomer_shift_mm_per_s": 2.59, "quadrupole_splitting_mm_per_s": -1.28, "Vzz_1e21_V_per_m2": 15.4, "asymmetry": 0, "Vzz_axis": "along c"}, "Sn2": {"isomer_shift_mm_per_s": 2.46, "quadrupole_splitting_mm_per_s": -0.78, "Vzz_1e21_V_per_m2": 9.47, "asymmetry": 0, "Vzz_axis": "along c"}, "Sn3": {"isomer_shift_mm_per_s": 2.53, "quadrupole_splitting_mm_per_s": -1.16, "Vzz_1e21_V_per_m2": 14.0, "asymmetry": 0.02, "Vzz_axis": "at right angles to c"}}, "mean_isomer_shift_mm_per_s": 2.53}, "ground_state": {"method": "r²SCAN", "program": "dft", "energy_above_hull_meV_per_atom": 88, "magnetic_order": "none"}, "notes_on_the_results": {"notes": ["By Löwdin's projections, Sn1's valence shell holds 1.58 s and 2.58 p electrons, of which the p orbital along the axis of Vzz holds 0.72 electrons, and the two across it 0.93 each on average; Sn2's valence shell holds 1.56 s and 2.59 p electrons, of which the p orbital along the axis of Vzz holds 0.75 electrons, and the two across it 0.92 each on average; Sn3's valence shell holds 1.57 s and 2.59 p electrons, of which the p orbital along the axis of Vzz holds 0.73 electrons, and the two across it 0.93 each on average. These counts move charge from anions to cations, so they compare only between sites with like neighbours, and to about 0.03 electron. In our tests such counts followed large changes of a gradient, but not always those of about 10%. In a few test crystals an s electron was worth about +3.6 mm/s of shift, and a p electron −0.4."]}, "run_times": {"this_property": ["r²SCAN single point with electric field gradients (8 atoms, 1,960 k-points): 16 s on 16 vCPUs (AMD EPYC).", "r²SCAN single point with electric field gradients (8 atoms, 968 k-points): 25 s on 4 vCPUs (AMD EPYC).", "r²SCAN single point (8 atoms, 432 k-points): 23 s on 4 vCPUs (AMD EPYC).", "Together these used 7.5 vCPU-minutes."]}}